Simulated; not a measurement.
{"series": "On surfaces of ZrF₄, AlCl(CH₃)₂ hands one Cl to a metal atom, and leaves with one of the surface's halogen atoms", "what_changes": "the face or the site", "about": "These values are gathered from the members' own records, and the series may have further members that aren't given here. A pair of members is compared in the methods that have both. The methods disagree on it if two put it in opposite orders, each by more than any stated margin, and it's otherwise too close to tell if one is within that margin. Signs are counted likewise. A percentage is null where the mean size is within the margin. Agreement between methods doesn't show that they're right.", "quantities": [{"quantity": "the barrier from the lowest earlier minimum on the surface to the saddle, in eV", "methods_and_checks": ["A model of a step in thermal atomic layer etching. Materials and reagents are varied systematically, so this pair needn't be a known or workable etch. A star marks what is bound to the surface. Each gas is the one written molecule, though some would condense or form dimers, as those of Al and Ga do strongly. Plane-wave PAW DFT on slabs in the DFT code, with no zero-point terms. A learned potential proposed the structures, r²SCAN+rVV10 converged them, and any other method is a single point on those. This sort missed our check against the temperatures at which chlorosilanes begin to exchange Cl for F on fluoride powders, which tests only an order. Over 14 cases, the path's highest point over the free reagent in r²SCAN+rVV10 put 16 of 22 like pairs (73%) in the measured order, where the mark was 75% and chance gives 50%. No other reagent or sort of surface was tested. Si(CH₃)₄, which doesn't react, lay above SiCl₄ on 5 of the 5 fluorides that have both values, where the mark was 5 of 6. No single step's measured barrier was found. RPBE has no dispersion term, so can put a state that dispersion binds, as it does a large adsorbed molecule, far too high. The methods' agreement is therefore also counted without it. A search with twice the effort and another seed led DFT to a highest saddle or a product over 0.1 eV lower in 8 of 28 repeated cases (by up to 1.19 eV), and to another sort of outcome in 3. On bare oxides alone, it found a lower one in 4 of 7. "], "members": [{"member": "amorphous ZrF₄", "note": "F* + AlCl(CH₃)₂ → Cl* + AlF(CH₃)₂. Al goes to a terminal F of the same Zr atom. The Al–F bond is already made at the path's start, and its forming may have a barrier. In r²SCAN+rVV10 this path's own products lie 1.1 eV above the saddle. Its own record lists a doubt.", "r²SCAN+rVV10": 0.53, "HSE06-D3(BJ)": 0.54, "rev-vdW-DF2": 0.42, "RPBE": 0.21, "ωB97M-V": 0.52}, {"member": "β-ZrF₄(-111)", "note": "No reliable value was found."}, {"member": "β-ZrF₄(100)", "note": "F* + AlCl(CH₃)₂ → Cl* + AlF(CH₃)₂. Al goes to a terminal F of the same Zr atom. The Al–F bond is already made at the path's start, and its forming may have a barrier. In r²SCAN+rVV10 this path's own products lie 1.5 eV above the saddle. Its own record lists a doubt.", "r²SCAN+rVV10": 0.31, "HSE06-D3(BJ)": 0.34, "rev-vdW-DF2": 0.25, "RPBE": 0.2, "ωB97M-V": 0.28}, {"member": "β-ZrF₄(100) with one added ZrF₄ unit", "note": "No reliable value was found."}], "agreement": {"margin": 0.03, "all methods but RPBE": {"on_each_member's_sign": {"agree": 2, "disagree": 0}, "on_each_pair's_order": {"agree": 1, "disagree": 0}}, "all methods": {"on_each_member's_sign": {"agree": 2, "disagree": 0}, "on_each_pair's_order": {"agree": 0, "disagree": 0, "too_close_to_tell": 1}}, "HSE06-D3(BJ) against r²SCAN+rVV10": {"on_each_member's_sign": {"agree": 2, "disagree": 0}, "on_each_pair's_order": {"agree": 1, "disagree": 0}, "mean_difference": 0.02, "mean_absolute_difference_as_percent_of_the_mean_size": 4.8, "mean_absolute_difference_in_changes_between_members_as_percent_of_their_mean_size": 9.1}, "rev-vdW-DF2 against r²SCAN+rVV10": {"on_each_member's_sign": {"agree": 2, "disagree": 0}, "on_each_pair's_order": {"agree": 1, "disagree": 0}, "mean_difference": -0.085, "mean_absolute_difference_as_percent_of_the_mean_size": 20.2, "mean_absolute_difference_in_changes_between_members_as_percent_of_their_mean_size": 22.7}, "ωB97M-V against r²SCAN+rVV10": {"on_each_member's_sign": {"agree": 2, "disagree": 0}, "on_each_pair's_order": {"agree": 1, "disagree": 0}, "mean_difference": -0.02, "mean_absolute_difference_as_percent_of_the_mean_size": 4.8, "mean_absolute_difference_in_changes_between_members_as_percent_of_their_mean_size": 9.1}, "RPBE against r²SCAN+rVV10": {"on_each_member's_sign": {"agree": 2, "disagree": 0}, "on_each_pair's_order": {"agree": 0, "disagree": 0, "too_close_to_tell": 1}, "mean_difference": -0.215, "mean_absolute_difference_as_percent_of_the_mean_size": 51.2, "mean_absolute_difference_in_changes_between_members_as_percent_of_their_mean_size": 95.5}}}, {"quantity": "the largest rise on the whole way from the reactants to the products, any desorption included, in eV", "methods_and_checks": ["A model of a step in thermal atomic layer etching. Materials and reagents are varied systematically, so this pair needn't be a known or workable etch. A star marks what is bound to the surface. Each gas is the one written molecule, though some would condense or form dimers, as those of Al and Ga do strongly. Plane-wave PAW DFT on slabs in the DFT code, with no zero-point terms. A learned potential proposed the structures, r²SCAN+rVV10 converged them, and any other method is a single point on those. This sort missed our check against the temperatures at which chlorosilanes begin to exchange Cl for F on fluoride powders, which tests only an order. Over 14 cases, the path's highest point over the free reagent in r²SCAN+rVV10 put 16 of 22 like pairs (73%) in the measured order, where the mark was 75% and chance gives 50%. No other reagent or sort of surface was tested. Si(CH₃)₄, which doesn't react, lay above SiCl₄ on 5 of the 5 fluorides that have both values, where the mark was 5 of 6. No single step's measured barrier was found. RPBE has no dispersion term, so can put a state that dispersion binds, as it does a large adsorbed molecule, far too high. The methods' agreement is therefore also counted without it. A search with twice the effort and another seed led DFT to a highest saddle or a product over 0.1 eV lower in 8 of 28 repeated cases (by up to 1.19 eV), and to another sort of outcome in 3. On bare oxides alone, it found a lower one in 4 of 7. "], "members": [{"member": "amorphous ZrF₄", "note": "F* + AlCl(CH₃)₂ → Cl* + AlF(CH₃)₂. Al goes to a terminal F of the same Zr atom. The Al–F bond is already made at the path's start, and its forming may have a barrier. In r²SCAN+rVV10 this path's own products lie 1.1 eV above the saddle. In r²SCAN+rVV10 it is the leaving molecule's desorption (with any later settling of the surface), after the exchange, from the most strongly bound state that a separate search found, into which no path was calculated. Along the path alone it's 1.68 eV. Its own record lists a doubt.", "r²SCAN+rVV10": 1.94, "HSE06-D3(BJ)": 1.79, "rev-vdW-DF2": 1.54, "RPBE": 0.53, "ωB97M-V": 1.9}, {"member": "β-ZrF₄(-111)", "note": "No reliable value was found."}, {"member": "β-ZrF₄(100)", "note": "F* + AlCl(CH₃)₂ → Cl* + AlF(CH₃)₂. Al goes to a terminal F of the same Zr atom. The Al–F bond is already made at the path's start, and its forming may have a barrier. In r²SCAN+rVV10 this path's own products lie 1.5 eV above the saddle. In r²SCAN+rVV10 it is the leaving molecule's desorption (with any later settling of the surface), after the exchange, from the most strongly bound state that a separate search found, into which no path was calculated. Along the path alone it's 1.82 eV. Its own record lists a doubt.", "r²SCAN+rVV10": 2.04, "HSE06-D3(BJ)": 1.87, "rev-vdW-DF2": 1.65, "RPBE": 0.6, "ωB97M-V": 2.03}, {"member": "β-ZrF₄(100) with one added ZrF₄ unit", "note": "F* + AlCl(CH₃)₂ → Cl* + AlF(CH₃)₂. Al goes to a terminal F that isn't bonded to that Zr atom. The Al–F bond is already made at the path's start, and its forming may have a barrier. In r²SCAN+rVV10 this path's own products lie 1.4 eV above the saddle. Its starting surface lies 0.1 eV above its lowest form. In r²SCAN+rVV10 it is the leaving molecule's desorption (with any later settling of the surface), after the exchange, from the most strongly bound state that was found, into which no path was calculated. Along the path alone it's 2.04 eV. It runs up to products 0.2 eV above their lowest form. Its own record lists a doubt.", "r²SCAN+rVV10": 2.49, "HSE06-D3(BJ)": 2.33, "rev-vdW-DF2": 2.01, "RPBE": 0.75, "ωB97M-V": 2.46}], "agreement": {"margin": 0.03, "all methods but RPBE": {"on_each_member's_sign": {"agree": 3, "disagree": 0}, "on_each_pair's_order": {"agree": 3, "disagree": 0}}, "all methods": {"on_each_member's_sign": {"agree": 3, "disagree": 0}, "on_each_pair's_order": {"agree": 3, "disagree": 0}}, "HSE06-D3(BJ) against r²SCAN+rVV10": {"on_each_member's_sign": {"agree": 3, "disagree": 0}, "on_each_pair's_order": {"agree": 3, "disagree": 0}, "mean_difference": -0.16, "mean_absolute_difference_as_percent_of_the_mean_size": 7.4, "mean_absolute_difference_in_changes_between_members_as_percent_of_their_mean_size": 3.6}, "rev-vdW-DF2 against r²SCAN+rVV10": {"on_each_member's_sign": {"agree": 3, "disagree": 0}, "on_each_pair's_order": {"agree": 3, "disagree": 0}, "mean_difference": -0.423, "mean_absolute_difference_as_percent_of_the_mean_size": 19.6, "mean_absolute_difference_in_changes_between_members_as_percent_of_their_mean_size": 16.4}, "ωB97M-V against r²SCAN+rVV10": {"on_each_member's_sign": {"agree": 3, "disagree": 0}, "on_each_pair's_order": {"agree": 3, "disagree": 0}, "mean_difference": -0.0267, "mean_absolute_difference_as_percent_of_the_mean_size": 1.2, "mean_absolute_difference_in_changes_between_members_as_percent_of_their_mean_size": 5.5}, "RPBE against r²SCAN+rVV10": {"on_each_member's_sign": {"agree": 3, "disagree": 0}, "on_each_pair's_order": {"agree": 3, "disagree": 0}, "mean_difference": -1.53, "mean_absolute_difference_as_percent_of_the_mean_size": 70.9, "mean_absolute_difference_in_changes_between_members_as_percent_of_their_mean_size": 60.0}}}, {"quantity": "the saddle's energy from the gas, in eV", "methods_and_checks": ["A model of a step in thermal atomic layer etching. Materials and reagents are varied systematically, so this pair needn't be a known or workable etch. A star marks what is bound to the surface. Each gas is the one written molecule, though some would condense or form dimers, as those of Al and Ga do strongly. Plane-wave PAW DFT on slabs in the DFT code, with no zero-point terms. A learned potential proposed the structures, r²SCAN+rVV10 converged them, and any other method is a single point on those. This sort missed our check against the temperatures at which chlorosilanes begin to exchange Cl for F on fluoride powders, which tests only an order. Over 14 cases, the path's highest point over the free reagent in r²SCAN+rVV10 put 16 of 22 like pairs (73%) in the measured order, where the mark was 75% and chance gives 50%. No other reagent or sort of surface was tested. Si(CH₃)₄, which doesn't react, lay above SiCl₄ on 5 of the 5 fluorides that have both values, where the mark was 5 of 6. No single step's measured barrier was found. RPBE has no dispersion term, so can put a state that dispersion binds, as it does a large adsorbed molecule, far too high. The methods' agreement is therefore also counted without it. A search with twice the effort and another seed led DFT to a highest saddle or a product over 0.1 eV lower in 8 of 28 repeated cases (by up to 1.19 eV), and to another sort of outcome in 3. On bare oxides alone, it found a lower one in 4 of 7. "], "members": [{"member": "amorphous ZrF₄", "note": "F* + AlCl(CH₃)₂ → Cl* + AlF(CH₃)₂. Al goes to a terminal F of the same Zr atom. The Al–F bond is already made at the path's start, and its forming may have a barrier. In r²SCAN+rVV10 this path's own products lie 1.1 eV above the saddle. Its own record lists a doubt.", "r²SCAN+rVV10": -1.11, "HSE06-D3(BJ)": -1.0, "rev-vdW-DF2": -0.86, "RPBE": 0.03, "ωB97M-V": -1.08}, {"member": "β-ZrF₄(-111)", "note": "No reliable value was found."}, {"member": "β-ZrF₄(100)", "note": "F* + AlCl(CH₃)₂ → Cl* + AlF(CH₃)₂. Al goes to a terminal F of the same Zr atom. The Al–F bond is already made at the path's start, and its forming may have a barrier. In r²SCAN+rVV10 this path's own products lie 1.5 eV above the saddle. Its own record lists a doubt.", "r²SCAN+rVV10": -1.48, "HSE06-D3(BJ)": -1.36, "rev-vdW-DF2": -1.15, "RPBE": -0.05, "ωB97M-V": -1.46}, {"member": "β-ZrF₄(100) with one added ZrF₄ unit", "note": "F* + AlCl(CH₃)₂ → Cl* + AlF(CH₃)₂. Al goes to a terminal F that isn't bonded to that Zr atom. The Al–F bond is already made at the path's start, and its forming may have a barrier. In r²SCAN+rVV10 this path's own products lie 1.4 eV above the saddle. Its starting surface lies 0.1 eV above its lowest form. Its own record lists a doubt. Its saddle is very loose, or another motion's.", "r²SCAN+rVV10": -1.22, "HSE06-D3(BJ)": -1.21, "rev-vdW-DF2": -1.0, "RPBE": -0.15, "ωB97M-V": -1.16}], "agreement": {"margin": 0.03, "all methods but RPBE": {"on_each_member's_sign": {"agree": 3, "disagree": 0}, "on_each_pair's_order": {"agree": 3, "disagree": 0}}, "all methods": {"on_each_member's_sign": {"agree": 2, "disagree": 0, "too_close_to_tell": 1}, "on_each_pair's_order": {"agree": 2, "disagree": 1}}, "HSE06-D3(BJ) against r²SCAN+rVV10": {"on_each_member's_sign": {"agree": 3, "disagree": 0}, "on_each_pair's_order": {"agree": 3, "disagree": 0}, "mean_difference": 0.08, "mean_absolute_difference_as_percent_of_the_mean_size": 6.3, "mean_absolute_difference_in_changes_between_members_as_percent_of_their_mean_size": 29.7}, "rev-vdW-DF2 against r²SCAN+rVV10": {"on_each_member's_sign": {"agree": 3, "disagree": 0}, "on_each_pair's_order": {"agree": 3, "disagree": 0}, "mean_difference": 0.267, "mean_absolute_difference_as_percent_of_the_mean_size": 21.0, "mean_absolute_difference_in_changes_between_members_as_percent_of_their_mean_size": 29.7}, "ωB97M-V against r²SCAN+rVV10": {"on_each_member's_sign": {"agree": 3, "disagree": 0}, "on_each_pair's_order": {"agree": 3, "disagree": 0}, "mean_difference": 0.0367, "mean_absolute_difference_as_percent_of_the_mean_size": 2.9, "mean_absolute_difference_in_changes_between_members_as_percent_of_their_mean_size": 10.8}, "RPBE against r²SCAN+rVV10": {"on_each_member's_sign": {"agree": 2, "disagree": 0, "too_close_to_tell": 1}, "on_each_pair's_order": {"agree": 2, "disagree": 1}, "mean_difference": 1.21, "mean_absolute_difference_as_percent_of_the_mean_size": 95.5, "mean_absolute_difference_in_changes_between_members_as_percent_of_their_mean_size": 97.3}}}, {"quantity": "the adsorption energy, in eV", "methods_and_checks": ["A model of a step in thermal atomic layer etching. Materials and reagents are varied systematically, so this pair needn't be a known or workable etch. A star marks what is bound to the surface. Each gas is the one written molecule, though some would condense or form dimers, as those of Al and Ga do strongly. Plane-wave PAW DFT on slabs in the DFT code, with no zero-point terms. A learned potential proposed the structures, r²SCAN+rVV10 converged them, and any other method is a single point on those. This sort missed our check against the temperatures at which chlorosilanes begin to exchange Cl for F on fluoride powders, which tests only an order. Over 14 cases, the path's highest point over the free reagent in r²SCAN+rVV10 put 16 of 22 like pairs (73%) in the measured order, where the mark was 75% and chance gives 50%. No other reagent or sort of surface was tested. Si(CH₃)₄, which doesn't react, lay above SiCl₄ on 5 of the 5 fluorides that have both values, where the mark was 5 of 6. No single step's measured barrier was found. RPBE has no dispersion term, so can put a state that dispersion binds, as it does a large adsorbed molecule, far too high. The methods' agreement is therefore also counted without it. A search with twice the effort and another seed led DFT to a highest saddle or a product over 0.1 eV lower in 8 of 28 repeated cases (by up to 1.19 eV), and to another sort of outcome in 3. On bare oxides alone, it found a lower one in 4 of 7. "], "members": [{"member": "amorphous ZrF₄", "note": "F* + AlCl(CH₃)₂ → Cl* + AlF(CH₃)₂. The gas is bound as an adduct, by its Al to the surface's F. Its own record lists a doubt.", "r²SCAN+rVV10": -1.64, "HSE06-D3(BJ)": -1.54, "rev-vdW-DF2": -1.29, "RPBE": -0.18, "ωB97M-V": -1.6}, {"member": "β-ZrF₄(-111)", "note": "F* + AlCl(CH₃)₂ → Cl* + AlF(CH₃)₂. The gas is bound as an adduct, by its Al to the surface's F. Its own record lists a doubt.", "r²SCAN+rVV10": -1.33, "HSE06-D3(BJ)": -1.33, "rev-vdW-DF2": -1.05, "RPBE": -0.06, "ωB97M-V": -1.34}, {"member": "β-ZrF₄(100)", "note": "F* + AlCl(CH₃)₂ → Cl* + AlF(CH₃)₂. The gas is bound as an adduct, by its Al to the surface's F. Its own record lists a doubt.", "r²SCAN+rVV10": -1.79, "HSE06-D3(BJ)": -1.7, "rev-vdW-DF2": -1.4, "RPBE": -0.25, "ωB97M-V": -1.74}, {"member": "β-ZrF₄(100) with one added ZrF₄ unit", "note": "F* + AlCl(CH₃)₂ → Cl* + AlF(CH₃)₂. The gas is bound as an adduct, by its Al to the surface's F. Its starting surface lies 0.1 eV above its lowest form. Its own record lists a doubt.", "r²SCAN+rVV10": -1.87, "HSE06-D3(BJ)": -1.74, "rev-vdW-DF2": -1.45, "RPBE": -0.09, "ωB97M-V": -1.89}], "agreement": {"margin": 0.03, "all methods but RPBE": {"on_each_member's_sign": {"agree": 4, "disagree": 0}, "on_each_pair's_order": {"agree": 6, "disagree": 0}}, "all methods": {"on_each_member's_sign": {"agree": 4, "disagree": 0}, "on_each_pair's_order": {"agree": 3, "disagree": 2, "too_close_to_tell": 1}}, "HSE06-D3(BJ) against r²SCAN+rVV10": {"on_each_member's_sign": {"agree": 4, "disagree": 0}, "on_each_pair's_order": {"agree": 6, "disagree": 0}, "mean_difference": 0.08, "mean_absolute_difference_as_percent_of_the_mean_size": 4.8, "mean_absolute_difference_in_changes_between_members_as_percent_of_their_mean_size": 22.6}, "rev-vdW-DF2 against r²SCAN+rVV10": {"on_each_member's_sign": {"agree": 4, "disagree": 0}, "on_each_pair's_order": {"agree": 6, "disagree": 0}, "mean_difference": 0.36, "mean_absolute_difference_as_percent_of_the_mean_size": 21.7, "mean_absolute_difference_in_changes_between_members_as_percent_of_their_mean_size": 26.0}, "ωB97M-V against r²SCAN+rVV10": {"on_each_member's_sign": {"agree": 4, "disagree": 0}, "on_each_pair's_order": {"agree": 6, "disagree": 0}, "mean_difference": 0.015, "mean_absolute_difference_as_percent_of_the_mean_size": 1.8, "mean_absolute_difference_in_changes_between_members_as_percent_of_their_mean_size": 14.7}, "RPBE against r²SCAN+rVV10": {"on_each_member's_sign": {"agree": 4, "disagree": 0}, "on_each_pair's_order": {"agree": 3, "disagree": 2, "too_close_to_tell": 1}, "mean_difference": 1.51, "mean_absolute_difference_as_percent_of_the_mean_size": 91.3, "mean_absolute_difference_in_changes_between_members_as_percent_of_their_mean_size": 91.0}}}, {"quantity": "the reaction energy, in eV", "methods_and_checks": ["A model of a step in thermal atomic layer etching. Materials and reagents are varied systematically, so this pair needn't be a known or workable etch. A star marks what is bound to the surface. Each gas is the one written molecule, though some would condense or form dimers, as those of Al and Ga do strongly. Plane-wave PAW DFT on slabs in the DFT code, with no zero-point terms. A learned potential proposed the structures, r²SCAN+rVV10 converged them, and any other method is a single point on those. This sort missed our check against the temperatures at which chlorosilanes begin to exchange Cl for F on fluoride powders, which tests only an order. Over 14 cases, the path's highest point over the free reagent in r²SCAN+rVV10 put 16 of 22 like pairs (73%) in the measured order, where the mark was 75% and chance gives 50%. No other reagent or sort of surface was tested. Si(CH₃)₄, which doesn't react, lay above SiCl₄ on 5 of the 5 fluorides that have both values, where the mark was 5 of 6. No single step's measured barrier was found. RPBE has no dispersion term, so can put a state that dispersion binds, as it does a large adsorbed molecule, far too high. The methods' agreement is therefore also counted without it. A search with twice the effort and another seed led DFT to a highest saddle or a product over 0.1 eV lower in 8 of 28 repeated cases (by up to 1.19 eV), and to another sort of outcome in 3. On bare oxides alone, it found a lower one in 4 of 7. "], "members": [{"member": "amorphous ZrF₄", "note": "F* + AlCl(CH₃)₂ → Cl* + AlF(CH₃)₂. Its own record lists a doubt.", "r²SCAN+rVV10": 0.04, "HSE06-D3(BJ)": 0.04, "rev-vdW-DF2": 0.03, "RPBE": 0.13, "ωB97M-V": 0.06}, {"member": "β-ZrF₄(-111)", "note": "F* + AlCl(CH₃)₂ → Cl* + AlF(CH₃)₂. Its own record lists a doubt.", "r²SCAN+rVV10": 0.05, "HSE06-D3(BJ)": 0.05, "rev-vdW-DF2": 0.05, "RPBE": 0.14, "ωB97M-V": 0.08}, {"member": "β-ZrF₄(100)", "note": "F* + AlCl(CH₃)₂ → Cl* + AlF(CH₃)₂. Its own record lists a doubt.", "r²SCAN+rVV10": 0.04, "HSE06-D3(BJ)": 0.03, "rev-vdW-DF2": 0.04, "RPBE": 0.18, "ωB97M-V": 0.06}, {"member": "β-ZrF₄(100) with one added ZrF₄ unit", "note": "F* + AlCl(CH₃)₂ → Cl* + AlF(CH₃)₂. The surfaces before and after are each in the lowest form that was found with the ligand on that atom, and not the path's own. Any moves count from a rebuilt surface, 0.06 eV below the prepared one in r²SCAN+rVV10, in which the Zr atom has 6 F as neighbours. r²SCAN+rVV10 chose those forms, and in rev-vdW-DF2, RPBE and HSE06-D3(BJ) the path's own starting surface is lower, and in RPBE the path's own product is lower. Its own record lists a doubt.", "r²SCAN+rVV10": 0.04, "rev-vdW-DF2": 0.04, "RPBE": 0.12, "HSE06-D3(BJ)": 0.04, "ωB97M-V": 0.07}], "agreement": {"margin": 0.03, "all methods but RPBE": {"on_each_member's_sign": {"agree": 2, "disagree": 0, "too_close_to_tell": 2}, "on_each_pair's_order": {"agree": 0, "disagree": 0, "too_close_to_tell": 6}}, "all methods": {"on_each_member's_sign": {"agree": 2, "disagree": 0, "too_close_to_tell": 2}, "on_each_pair's_order": {"agree": 0, "disagree": 0, "too_close_to_tell": 6}}, "HSE06-D3(BJ) against r²SCAN+rVV10": {"on_each_member's_sign": {"agree": 3, "disagree": 0, "too_close_to_tell": 1}, "on_each_pair's_order": {"agree": 0, "disagree": 0, "too_close_to_tell": 6}, "mean_difference": -0.0025, "mean_absolute_difference_as_percent_of_the_mean_size": 5.9, "mean_absolute_difference_in_changes_between_members_as_percent_of_their_mean_size": null}, "rev-vdW-DF2 against r²SCAN+rVV10": {"on_each_member's_sign": {"agree": 3, "disagree": 0, "too_close_to_tell": 1}, "on_each_pair's_order": {"agree": 0, "disagree": 0, "too_close_to_tell": 6}, "mean_difference": -0.0025, "mean_absolute_difference_as_percent_of_the_mean_size": 5.9, "mean_absolute_difference_in_changes_between_members_as_percent_of_their_mean_size": null}, "ωB97M-V against r²SCAN+rVV10": {"on_each_member's_sign": {"agree": 4, "disagree": 0}, "on_each_pair's_order": {"agree": 0, "disagree": 0, "too_close_to_tell": 6}, "mean_difference": 0.025, "mean_absolute_difference_as_percent_of_the_mean_size": 58.8, "mean_absolute_difference_in_changes_between_members_as_percent_of_their_mean_size": null}, "RPBE against r²SCAN+rVV10": {"on_each_member's_sign": {"agree": 4, "disagree": 0}, "on_each_pair's_order": {"agree": 0, "disagree": 0, "too_close_to_tell": 6}, "mean_difference": 0.1, "mean_absolute_difference_as_percent_of_the_mean_size": 235.3, "mean_absolute_difference_in_changes_between_members_as_percent_of_their_mean_size": null}}}]}